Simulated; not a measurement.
{"series": "One C atom in each repeat of the asymmetric 86° boundary (8 -9 1 5)/(4 -3 -1 -15) of Ru (hcp)", "what_changes": "its site, of which the three lowest are chosen and the rest sampled", "about": "These values are gathered from the members' own records, and the series may have further members that aren't given here. A pair of members is compared in the methods that have both. The methods disagree on it if two put it in opposite orders, each by more than any stated margin, and it's otherwise too close to tell if one is within that margin. Signs are counted likewise. A percentage is null where the mean size is within the margin. Agreement between methods doesn't show that they're right.", "quantities": [{"quantity": "the added specific resistance at 300 K, in fΩ m²", "methods_and_checks": ["Plane-wave DFT, of one flat boundary in a small repeat, which r²SCAN relaxed from learned potentials' proposals. Clean, it has about 0.81 fΩ m² in r²SCAN. A resistance is from the Landauer transmission, and leaves out the perfect crystals' ballistic one. We found no usable measurement of what a known amount of an impurity adds to a boundary's resistance. On elemental metals' clean boundaries this method missed its lab check, as in earlier studies, since real polycrystals resisted up to several times as much. These energies haven't been compared with measurements."], "members": [{"member": "number 1 of a learned potential's 84 sites", "r²SCAN": 0.01, "PBEsol": 0.009, "LAK": 0.011}, {"member": "number 2 of a learned potential's 84 sites", "r²SCAN": -0.002, "PBEsol": -0.003, "LAK": -0.002}, {"member": "number 3 of a learned potential's 84 sites", "r²SCAN": -0.007, "PBEsol": -0.007, "LAK": -0.008}, {"member": "number 8 of a learned potential's 84 sites", "r²SCAN": 0.012, "PBEsol": 0.013, "LAK": 0.012}, {"member": "number 17 of a learned potential's 84 sites", "r²SCAN": -0.016, "PBEsol": -0.015, "LAK": -0.019}, {"member": "number 26 of a learned potential's 84 sites", "r²SCAN": -0.013, "PBEsol": -0.012, "LAK": -0.016}, {"member": "number 35 of a learned potential's 84 sites", "r²SCAN": 0.053, "PBEsol": 0.051, "LAK": 0.055}, {"member": "number 44 of a learned potential's 84 sites", "r²SCAN": 0.027, "PBEsol": 0.027, "LAK": 0.028}, {"member": "number 53 of a learned potential's 84 sites", "r²SCAN": 0.017, "PBEsol": 0.018, "LAK": 0.017}, {"member": "number 62 of a learned potential's 84 sites", "r²SCAN": 0.028, "PBEsol": 0.028, "LAK": 0.029}, {"member": "number 71 of a learned potential's 84 sites", "r²SCAN": 0.033, "PBEsol": 0.031, "LAK": 0.036}, {"member": "number 80 of a learned potential's 84 sites", "r²SCAN": 0.041, "PBEsol": 0.041, "LAK": 0.041}], "agreement": {"margin": 0.01, "all methods": {"on_each_member's_sign": {"agree": 9, "disagree": 0, "too_close_to_tell": 3}, "on_each_pair's_order": {"agree": 51, "disagree": 0, "too_close_to_tell": 15}}, "PBEsol against r²SCAN": {"on_each_member's_sign": {"agree": 9, "disagree": 0, "too_close_to_tell": 3}, "on_each_pair's_order": {"agree": 51, "disagree": 0, "too_close_to_tell": 15}, "mean_difference": -0.000167, "mean_absolute_difference_as_percent_of_the_mean_size": 3.9, "mean_absolute_difference_in_changes_between_members_as_percent_of_their_mean_size": 4.9}, "LAK against r²SCAN": {"on_each_member's_sign": {"agree": 9, "disagree": 0, "too_close_to_tell": 3}, "on_each_pair's_order": {"agree": 54, "disagree": 0, "too_close_to_tell": 12}, "mean_difference": 8.33e-05, "mean_absolute_difference_as_percent_of_the_mean_size": 5.8, "mean_absolute_difference_in_changes_between_members_as_percent_of_their_mean_size": 7.7}}}, {"quantity": "the segregation energy from the bulk, in eV for each guest, which favours the boundary if negative", "methods_and_checks": ["Plane-wave DFT, of one flat boundary in a small repeat, which r²SCAN relaxed from learned potentials' proposals. Clean, it has about 0.81 fΩ m² in r²SCAN. A resistance is from the Landauer transmission, and leaves out the perfect crystals' ballistic one. We found no usable measurement of what a known amount of an impurity adds to a boundary's resistance. On elemental metals' clean boundaries this method missed its lab check, as in earlier studies, since real polycrystals resisted up to several times as much. These energies haven't been compared with measurements."], "members": [{"member": "number 1 of a learned potential's 84 sites", "r²SCAN": -1.64, "PBEsol": -1.7, "RPBE": -1.43}, {"member": "number 2 of a learned potential's 84 sites", "r²SCAN": -1.48, "PBEsol": -1.54, "RPBE": -1.31}, {"member": "number 3 of a learned potential's 84 sites", "r²SCAN": -1.37, "PBEsol": -1.5, "RPBE": -1.19}, {"member": "number 8 of a learned potential's 84 sites", "r²SCAN": -1.13, "PBEsol": -1.12, "RPBE": -0.97}, {"member": "number 17 of a learned potential's 84 sites", "r²SCAN": -1.18, "PBEsol": -1.19, "RPBE": -1.04}, {"member": "number 26 of a learned potential's 84 sites", "r²SCAN": -0.93, "PBEsol": -0.93, "RPBE": -0.79}, {"member": "number 35 of a learned potential's 84 sites", "r²SCAN": -0.59, "PBEsol": -0.62, "RPBE": -0.53}, {"member": "number 44 of a learned potential's 84 sites", "r²SCAN": -0.68, "PBEsol": -0.6, "RPBE": -0.58}, {"member": "number 53 of a learned potential's 84 sites", "r²SCAN": -0.37, "PBEsol": -0.35, "RPBE": -0.33}, {"member": "number 62 of a learned potential's 84 sites", "r²SCAN": -0.04, "PBEsol": -0.03, "RPBE": -0.04}, {"member": "number 71 of a learned potential's 84 sites", "r²SCAN": -0.36, "PBEsol": -0.19, "RPBE": -0.24}, {"member": "number 80 of a learned potential's 84 sites", "r²SCAN": 0.8, "PBEsol": 0.95, "RPBE": 0.8}], "agreement": {"margin": 0.1, "all methods": {"on_each_member's_sign": {"agree": 11, "disagree": 0, "too_close_to_tell": 1}, "on_each_pair's_order": {"agree": 62, "disagree": 0, "too_close_to_tell": 4}}, "PBEsol against r²SCAN": {"on_each_member's_sign": {"agree": 11, "disagree": 0, "too_close_to_tell": 1}, "on_each_pair's_order": {"agree": 62, "disagree": 0, "too_close_to_tell": 4}, "mean_difference": 0.0125, "mean_absolute_difference_as_percent_of_the_mean_size": 6.9, "mean_absolute_difference_in_changes_between_members_as_percent_of_their_mean_size": 12.3}, "RPBE against r²SCAN": {"on_each_member's_sign": {"agree": 11, "disagree": 0, "too_close_to_tell": 1}, "on_each_pair's_order": {"agree": 63, "disagree": 0, "too_close_to_tell": 3}, "mean_difference": 0.11, "mean_absolute_difference_as_percent_of_the_mean_size": 12.5, "mean_absolute_difference_in_changes_between_members_as_percent_of_their_mean_size": 10.4}}}]}